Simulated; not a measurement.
{"formula": "MgAg5Zn4", "space_group": "P4/mmm", "property": "orbital make-up of the electronic states", "method": {"name": "r²SCAN, with Löwdin's projections of the states", "program": "our DFT code", "known_error": "In our tests on 61 crystals, our DFT code and VASP agreed within 0.05 eV on a centre and 1 point on a share nine times in ten, but another choice of orbitals often changes a share by 10 to 60% of itself, and typically moves a centre by 0.1 eV, or by 0.3 for an early metal's d and 0.7 for a metal's p."}, "notes": ["Our DFT code projects the states on free atoms' orbitals, made orthogonal by Löwdin's method, and our own script averages over energy, so counts and shares are approximate.", "A shell's centre is the mean energy of the middle 80% of its filled states, over all its element's atoms, and its marks are the means around their 10% and 90% points. Its count includes its share of the bonds, so a formally empty shell has one too.", "In our tests against measurement (in arXiv:1505.05245 and arXiv:2007.11150), r²SCAN put the d states of Zn and Cd 1.6 to 3.2 eV too high.", "Energies are from the Fermi level, and states are counted down to −12 eV, or −17 for Zn 3d. A shell may have gaps between its marks, so its centre is a mean and needn't be a level. Weight in a distant band can pull a mark far out, and the centre too.", "Densities of states are of both spins, and are converged to about 5%, except beside narrow peaks and in dips. Those at the Fermi level are averaged over about 0.1 eV, so beside a steep edge they take in its tail."], "caution": "Some of these results are doubtful; see the notes after them.", "values": {"filled_shells": {"Ag 4d": {"electrons_per_atom": 9.9, "centre_eV": -5.4, "lower_mark_eV": -6.8, "upper_mark_eV": -4.5}, "Zn 3d": {"electrons_per_atom": 10.0, "centre_eV": -7.83, "lower_mark_eV": -8.1, "upper_mark_eV": -6.9}}, "states_at_the_fermi_level_per_eV_per_atom": 0.23, "mean_states_per_eV_per_atom_in_ranges_from_the_fermi_level": {"−1.5 to 0 eV": 0.28, "−0.3 to 0 eV": 0.24, "0 to 0.3 eV": 0.23, "0 to 1.5 eV": 0.2}, "shares_at_the_fermi_level_percent": {"Ag 4d": 7, "Zn 3d": 1, "the rest": 93}, "states_at_the_fermi_level_per_eV_per_atom_of_its_element": {"Ag 4d": 0.032, "Zn 3d": 0.004}}, "structure": {"cell": {"a": 3.143, "c": 16.189}, "sites": [["Mg", "1a", 0, 0, 0], ["Ag", "1d", 0.5, 0.5, 0.5], ["Ag", "2h", 0.5, 0.5, 0.1121], ["Ag", "2h", 0.5, 0.5, 0.3054], ["Zn", "2g", 0, 0, 0.2082], ["Zn", "2g", 0, 0, 0.4024]], "relaxed_in": "r²SCAN", "starting_structure": "a calculated one from the Materials Project"}, "ground_state": {"method": "r²SCAN", "program": "our DFT code", "energy_above_hull_meV_per_atom": 16, "magnetic_order": "none"}, "notes_on_the_results": {"notes": ["Within 1.5 eV of the Fermi level the density of states, per eV and atom and averaged over about 0.1 eV, is highest (0.31) at the lower end of that range. Within 1.5 eV of the Fermi level it is lowest (0.17) at +1.40 eV.", "The rest of the states lies in shells that aren't named, such as most elements' outer s, or in no orbital, as between the atoms. At the Fermi level it is so large that the named shells are a poor description. Most metals' empty p shells aren't projected on, so their neighbours' counts and shares take in part of that weight."]}, "run_times": {"this_property": ["Our DFT code, r²SCAN single point with density of states (10 atoms, 363 k-points, 1,764-point k-mesh for the density of states): 17 s on 16 vCPUs (AMD EPYC)."]}}